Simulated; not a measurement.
{"formula": "CsK2CdBr5", "space_group": "I4/mcm", "property": "band gap", "method": {"name": "HSE06, without phonons or spin–orbit coupling, but for the values that name the coupling", "program": "dft"}, "notes": ["Coordinates of k are in the reciprocal axes of the conventional cell."], "structure": {"cell": {"a": 8.937, "c": 15.373}, "sites": [["Cs", "4a", 0, 0, 0.25], ["K", "8h", 0.1554, 0.6554, 0], ["Cd", "4b", 0, 0.5, 0.25], ["Br", "4c", 0, 0, 0], ["Br", "16l", 0.1552, 0.6552, 0.3596]], "relaxed_in": "r²SCAN+rVV10", "starting_structure": "a calculated one from the Alexandria database"}, "values": {"band_gap_eV": 4.02, "gap_type": "indirect", "valence_top_at": "zone-boundary point k = (0, 0, 1)", "conduction_bottom_at": "Γ", "least_direct_gap_eV": 4.17, "least_direct_gap_at": "Γ", "band_gap_with_spin_orbit_eV": 3.96}, "ground_state": {"method": "r²SCAN+rVV10", "program": "dft", "energy_above_hull_meV_per_atom": 24, "band_gap_eV": 3.33, "magnetic_order": "none"}, "notes_on_the_results": {"notes": ["The gap with spin–orbit coupling is HSE06's, less the 0.06 eV that the coupling takes from the gap in r²SCAN on this structure."], "on_the_method": {"known_error": "In our tests on ten ionic halides to which it gave 4 to 6 eV, HSE06 was 1.1 to 2.6 eV narrower than the measured band gap."}}, "run_times": {"this_property": ["HSE06 single point with band energies (18 atoms, 16 k-points, bands at 2 k-points): 34 s on 16 vCPUs (Intel Xeon).", "r²SCAN single point, 2 runs (18 atoms): 15 s (16 k-points) and 25 s (75 k-points) on 4 vCPUs (Intel Xeon).", "r²SCAN single point with band energies (18 atoms, 16 k-points, bands at 37 k-points): 13 s on 16 vCPUs (Intel Xeon).", "r²SCAN single point with band energies, 2 runs (18 atoms, 16 k-points): 23 s (bands at 6 k-points) and 25 s (bands at 12 k-points) on 4 vCPUs (Intel Xeon).", "r²SCAN+SOC single point with band energies (18 atoms, 16 k-points, with a search for the band edges over many further k-points): 58 s on 16 vCPUs (Intel Xeon).", "Together these used 34 vCPU-minutes.", "Of these, the runs added for a study of the band edges with spin–orbit coupling (methods run: r²SCAN, r²SCAN+SOC) used 25 vCPU-minutes.", "A calculation may also rest on runs that weren't added for it."]}}